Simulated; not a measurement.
{"formula": "BAs", "space_group": "F-43m", "property": "a dopant's or impurity's charge states, levels and formation energy", "of": {"defect": "C on As's site"}, "series": ["Guests on As's site in BAs (F-43m)", "C on As's site in different crystals"], "results": {"r²SCAN": {"method": {"name": "r²SCAN supercell at one k-point, searched from several starting structures in PBEsol, corrected for its size, and set against HSE06's band edges, with the energies of the states that are stable or nearly so from a larger supercell of 128 atoms at four k-points", "program": "VASP 6.6.1 for the supercells and the alignment of the band edges, and our DFT code for the host's permittivities, gap in HSE06 and competing phases, with our own scripts for the search, the relaxations and the size correction", "known_error": "As it's run here, 23 levels of single acceptors were 0.20 eV from measured ones on average, or 48% of their mean depth, and mostly too deep. It gave no value for 1 more, which may be the harder ones. The tests of the method as it's run here weren't blind: the calculation, and our rules for which values count, were refined after results on those cases had been seen, though nothing was fitted to them. With earlier builds and no larger supercell, a blind test missed our pass mark on 15 acceptors, whose depths were 0.20 eV from measured ones on average (75% of the mean depth), and mostly too large. Formation energies were checked only for 8 interstitial 3d metals in Si, and were 0.43 eV (16%) from measured ones on average, and mostly too low.", "formation_energies": "They are VASP's, all raised by 0.03 eV, which is our DFT code's difference from it on single points at a charge of −1, each with its own elements. That is because VASP's PAW files here are lighter."}, "values": {"host_band_gap_in_HSE06_eV": 1.83, "stable_charges": [0, -1], "transition_levels": [{"charges": "0/-1", "rests_on": "a hydrogen-like model with r²SCAN's band mass", "above_valence_band_eV": 0.07, "below_conduction_band_eV": 1.76, "kind": "shallow acceptor"}], "formation_energy_with_fermi_level_at_valence_band_top_eV": {"0": 2.41, "-1": 2.48}, "formation_energy_with_fermi_level_in_mid_gap_eV": 1.57, "growth_for_these_energies": {"favours_the_defect": "most", "chemical_potentials_from_elements_at_0_K_eV": {"C": 0.0, "As": 0.0}, "in_equilibrium_with": ["the phases into which the crystal would decompose, in its place", "elemental As", "elemental C"]}}, "bader_charges": {"method": "Bader's partition of r²SCAN's density in our DFT code, on VASP's structures and spins, in units of e. They are usually much smaller than formal charges.", "by_the_cell's_charge": {"−1": {"guest": -1.89, "atom_that_it_replaces": -0.21, "nearest_neighbours": [{"element": "B", "count": 4, "mean_charge": 0.68, "in_the_perfect_crystal": 0.21}]}}}, "second_code": {"method": "Our DFT code repeated the stable states in r²SCAN as single points on VASP's structures and spins, with its own PAW files and its own energies of the elements. It then searched each for a lower electronic state, with the spin free and the atoms held. The structures, the band edges, any change in a larger supercell and any hydrogen-like estimate are taken from the first calculation, so those aren't checked.", "formation_energy_from_the_elements_in_mid_gap": {"VASP_eV": 1.54, "dft_eV": 1.57, "difference_as_percent": 1.6}, "search_by_charge": {"−1": "It found no state more than 0.05 eV lower."}}}, "HSE06": {"method": {"name": "HSE06 supercell at one k-point, with the atoms relaxed from where r²SCAN left them after a search in PBEsol, and corrected for its size, with r²SCAN's changes of energy in a larger supercell of 128 atoms at four k-points", "program": "Our DFT code, after the semilocal runs in VASP 6.6.1, with our own scripts for the search, the relaxations and the size correction", "known_error": "As it's run here, 22 levels of single acceptors were 0.12 eV from measured ones on average, or 29% of their mean depth. It gave no value for 2 more, which may be the harder ones. The tests of the method as it's run here weren't blind: the calculation, and our rules for which values count, were refined after results on those cases had been seen, though nothing was fitted to them."}, "values": {"host_band_gap_eV": 1.83, "stable_charges": [0, -1], "transition_levels": [{"charges": "0/-1", "rests_on": "a hydrogen-like model with r²SCAN's band mass", "above_valence_band_eV": 0.07, "below_conduction_band_eV": 1.75, "kind": "shallow acceptor"}]}}, "DD-RSH-CAM": {"method": {"name": "DD-RSH-CAM supercell at one k-point, with the atoms relaxed from where r²SCAN left them after a search in PBEsol, and corrected for its size, with r²SCAN's changes of energy in a larger supercell of 128 atoms at four k-points", "program": "Our DFT code, after the semilocal runs in VASP 6.6.1, with our own scripts for the search, the relaxations and the size correction", "known_error": "As it's run here, 20 levels of single acceptors were 0.53 eV from measured ones on average, or 122% of their mean depth, and mostly too deep. We count that as a miss. It gave no value for 4 more, which may be the harder ones. The tests of the method as it's run here weren't blind: the calculation, and our rules for which values count, were refined after results on those cases had been seen, though nothing was fitted to them."}, "values": {"host_band_gap_eV": 1.79, "stable_charges": [0, -1], "transition_levels": [{"charges": "0/-1", "rests_on": "a hydrogen-like model with r²SCAN's band mass", "above_valence_band_eV": 0.07, "below_conduction_band_eV": 1.72, "kind": "shallow acceptor"}]}}}, "agreement": "The functionals r²SCAN, HSE06 and DD-RSH-CAM agree that this defect can turn negative (an acceptor level), and that it is stable at a charge of 0 and −1. A level counts here however deep it is, and needn't dope the crystal. The one level that can be compared is (0/−1): r²SCAN, HSE06 and DD-RSH-CAM make it shallow by the same hydrogen-like model, and differ by under 1% of the gap. These results aren't independent: the hybrids start from r²SCAN's structures and spins, or from each other's, and try no other charge, and r²SCAN takes HSE06's band edges.", "formation_energy_from_the_elements_in_mid_gap": {"about": "The guest comes from its element at 0 K, and any atom that it replaces returns to its own, so no compound limits their chemical potentials. The Fermi level is in the middle of HSE06's gap, and each method has its own lowest charge there. The elements have r²SCAN's structures and magnetic orders in each method, but for weak moments and moves worth under 0.05 eV, and any change that r²SCAN found in a larger supercell is added in each. Unless it's noted otherwise, the r²SCAN and rev-vdW-DF2 values are VASP's, shifted by our DFT code's difference from it on single points in r²SCAN. The HSE06 value comes from the same code and supercells as its levels, with no dispersion forces. The rev-vdW-DF2 value comes from single points in VASP on r²SCAN's structures and spins, at each charge within 0.5 eV of the lowest in r²SCAN. HSE06's and rev-vdW-DF2's formation energies haven't been checked against measurements.", "r²SCAN": {"program": "VASP, shifted towards our DFT code", "charge": -1, "energy_eV": 1.57}, "HSE06": {"program": "our DFT code", "charge": -1, "energy_eV": 1.77, "by_charge_with_fermi_level_at_valence_band_top_eV": {"−1": 2.69}}, "rev-vdW-DF2": {"program": "VASP, shifted towards our DFT code", "charge": -1, "energy_eV": 1.1}, "agreement": {"on_the_sign": "they agree", "spread_eV": 0.67, "spread_as_percent_of_the_mean_size": 45}}, "explaining_quantities": {"about": "These are for the first supercell, and the charges that came out stable, except those whose energy is only an estimate. Each functional relaxes from the last one's structure, and stops once it's predicted to gain under 8 meV more (16 in r²SCAN, after its first step), so distances may be a few hundredths of an Å off its own minimum, or still the last one's. One k-point can split bonds that should be equal, by as much as 6% for a soft centre in a narrow gap, and so a splitting of that size doesn't show a real distortion. A guest's move off its site may be false too. Orbitals are Kohn–Sham ones at the supercell's one k-point, which misses the band edges, and count from that functional's own valence-band top with no correction for the cell's charge, so they aren't transition levels. The nearest atoms needn't all be bonded.", "host_band_edges_on_r²SCAN's_structure_with_the_mean_potentials_aligned": {"r²SCAN": {"valence_band_top_eV": 0.0, "conduction_band_bottom_eV": 1.37}, "HSE06": {"valence_band_top_eV": -0.3, "conduction_band_bottom_eV": 1.52}}, "host_static_permittivity_in_r²SCAN_principal_values": [9.4, 9.4, 9.4], "r²SCAN": {"moments_and_shares": "within VASP's atomic spheres", "nearest_atoms_of_the_replaced_atom_Å": {"B": [2.07, 2.07, 2.08, 2.08]}, "by_charge": {"-1": {"no_atom_moved_in_this_functional": true, "nearest_atoms_Å": {"B": [1.72, 1.72, 1.74, 1.74]}, "guest_off_its_site_Å": 0.03, "largest_move_of_a_host_atom_Å": 0.35, "the_cell's_moment_μB": 0, "highest_filled_orbital": {"eV": -0.19, "percent_on_the_guest": 2}, "lowest_empty_orbital": {"eV": 2.0, "percent_on_the_guest": 0}}}}, "HSE06": {"moments_and_shares": "Hirshfeld's and Voronoi's, in our DFT code", "nearest_atoms_of_the_replaced_atom_Å": {"B": [2.07, 2.07, 2.08, 2.08]}, "by_charge": {"-1": {"nearest_atoms_Å": {"B": [1.72, 1.72, 1.75, 1.75]}, "guest_off_its_site_Å": 0.02, "largest_move_of_a_host_atom_Å": 0.34, "the_cell's_moment_μB": 0, "highest_filled_orbital": {"eV": -0.25, "percent_on_the_guest": 2}, "lowest_empty_orbital": {"eV": 2.5, "percent_on_the_guest": 1}}}}, "DD-RSH-CAM": {"moments_and_shares": "Hirshfeld's and Voronoi's, in our DFT code", "nearest_atoms_of_the_replaced_atom_Å": {"B": [2.07, 2.07, 2.08, 2.08]}, "by_charge": {"-1": {"no_atom_moved_in_this_functional": true, "nearest_atoms_Å": {"B": [1.72, 1.72, 1.74, 1.74]}, "guest_off_its_site_Å": 0.03, "largest_move_of_a_host_atom_Å": 0.35, "the_cell's_moment_μB": 0, "highest_filled_orbital": {"eV": -0.24, "percent_on_the_guest": 2}, "lowest_empty_orbital": {"eV": 2.45, "percent_on_the_guest": 1}}}}}, "structure": {"host": {"relaxed_in": "r²SCAN", "relaxed_by": "our DFT code", "cell": {"a": 4.784}, "sites": [["B", "4a", 0, 0, 0], ["As", "4c", 0.25, 0.25, 0.25]], "starting_structure": "a measured one from the Crystallography Open Database"}, "defect_in_r²SCAN": {"supercell_vectors_Å": [[-7.177, 0.0, 7.177], [0.0, 7.177, 7.177], [-7.177, 7.177, 0.0]], "the_16_nearest_atoms_from_the_guest_by_charge_Å": {"-1": [["B", 1.01, 1.0, -0.97], ["B", -1.01, -1.0, -0.96], ["B", -1.0, 0.99, 1.03], ["B", 0.99, -0.99, 1.03], ["As", 2.35, 0.0, -2.32], ["As", 0.0, 2.35, -2.32], ["As", 0.0, -2.35, -2.32], ["As", -2.36, 0.0, -2.32], ["As", 2.35, 2.35, 0.03], ["As", -2.35, 2.35, 0.03], ["As", 2.35, -2.35, 0.03], ["As", -2.35, -2.35, 0.03], ["As", 0.01, 2.34, 2.38], ["As", 2.35, 0.01, 2.37], ["As", -0.01, -2.35, 2.37], ["As", -2.35, -0.01, 2.37]]}}}, "notes": {"on all the methods": ["Charges from +1 to −1 were calculated, in a supercell of 54 atoms whose images lie 10.1 Å apart. There, at one mean-value k-point, away from Γ, VASP relaxed twelve defect structures with PBEsol, and then, with r²SCAN, the best at each charge that the defect held. A relaxation stops, often at its first step in the second functional, once it is predicted to gain under 4 meV more in the first or 8 meV in the second (16 after its first step), and that gain is counted. One that runs out of steps may have up to 50 meV left. The size correction (after Kumagai and Oba) uses a static permittivity of 9.4. Of the structures in PBEsol, 4 began from random distortions, at a charge of −1. Where PBEsol left other forms near the best there, the lowest few were relaxed in r²SCAN too. That stage found no clearly lower state that is counted.", "At a charge of −1, it has 4 B at 1.73 Å, where As had 4 B at 2.07 Å.", "Only the nearest neighbours are listed, so longer bonds may be left out.", "Every value leaves out spin–orbit coupling, which in r²SCAN narrows the host's gap by 0.07 eV (5%).", "The host was relaxed with its symmetry kept. On a coarser k-mesh that both codes took, VASP's gap with the supercell's PAW files differs from our DFT code's in HSE06 by +0.004 eV (+0.2%), and in DD-RSH-CAM by +0.047 eV (+2.6%). The conduction-band bottom is set by our DFT code's gap, so depths below it from VASP's cells would change by as much against VASP's own.", "DD-RSH-CAM's share of exact exchange comes from the electronic permittivity in r²SCAN, and wasn't made self-consistent. Fitted to the screening in the random-phase approximation on r²SCAN's bands, its inverse range is 1.37 Å⁻¹.", "The search can still miss a lower structure. In 91 settled defects of a random sample, twelve further random starting structures at each charge that they held lowered the least energy at some Fermi level by over 0.1 eV in 11, in r²SCAN's first supercell. The median of those falls was 0.4 eV (17% of the gap), and the largest 1.9 eV. Counting unstable charges too, 27 of 424 states fell by over 0.1 eV. This record's values include no such further random structures.", "To scale any error here, 0.1 eV is 5.5% of this crystal's gap in HSE06. The tests and other runs of ours that the methods' notes cite mostly used earlier builds of the programs."], "on r²SCAN": ["Aligned by the mean electrostatic potential, HSE06's valence-band top lies 0.30 eV below r²SCAN's, and its conduction-band bottom 0.15 eV above r²SCAN's, whose gap is 1.37 eV with the supercell's settings. Unless it is said below, a deep level stays put while those edges move, so its depth changes by that edge's shift.", "With r²SCAN, VASP also relaxed the states that are stable or nearly so in a larger supercell, of 128 atoms whose images lie 13.5 Å apart, and corrected them likewise. That changed their energies by −0.19 eV at −1. In that cell they and the perfect crystal were last relaxed with four k-points in place of one, which by itself changed their energies by up to 0.01 eV. The results include those changes, while the structures are the first cell's. Any other charge takes the change of the nearest one that was repeated. Counting from the valence-band top, the first cell alone gave (0/−1) shallow, about 0.073 eV from the valence-band top by a hydrogen-like model. A still larger cell might move the formation energy by up to as much again, either way.", "The level (0/−1) is shallow: no deeper state of its hole was found by a search that began in PBEsol, and a hydrogen-like model with a calculated band mass of 0.47 free-electron masses binds it by roughly 0.073 eV.", "These energies put the crystal 23 meV per atom above its competing phases of other formulas, which is within the functional's error, so it is taken as level with them, which narrows the chemical potentials' range or fixes them.", "The chemical potentials rest on energies at 0 K in r²SCAN, by our DFT code, of the elements, the host and any competing phases, each relaxed within its symmetry and searched for lower magnetic states in small cells. Those phases were picked from lists of known and predicted crystals by earlier calculations and learned potentials' estimates, so one may have been missed. Unmeasured cells that seem to be only the host with a little of the guest weren't counted."], "on HSE06": ["Our DFT code then relaxed the perfect cell and two of the defect's structures in HSE06, on the same lattice. The perfect cell's atoms hardly moved. The valence-band top is the perfect cell's highest level, moved by HSE06's step from its k-point to the true top, and the gap of 1.8 eV is HSE06's by our DFT code.", "At each structure's end our DFT code searched for a lower electronic state, with the net spin free. The atoms were held in that search, so it can miss a state that is lower only once they have moved. For the states that count it found none more than 0.03 eV lower.", "With r²SCAN, VASP also relaxed the states that are stable or nearly so in a larger supercell, of 128 atoms whose images lie 13.5 Å apart, and corrected them likewise. That changed their energies by −0.19 eV at −1. In that cell they and the perfect crystal were last relaxed with four k-points in place of one, which by itself changed their energies by up to 0.01 eV. HSE06 wasn't run in that cell, and its energies at those charges are given the same changes. Any other charge takes the change of the nearest one that was repeated.", "As the Fermi level rises through the gap, the defect's charge goes from 0 to −1. (0/−1) is shallow: no deeper state of its hole was found, and a hydrogen-like model with a calculated band mass of 0.47 free-electron masses binds it by roughly 0.073 eV. No positive state was found to be stable in the gap.", "Counting from the valence-band top, the study from r²SCAN's energies, in the same gap, has (0/−1) shallow, about 0.073 eV from the valence-band top by a hydrogen-like model.", "In HSE06 some of the charge is in a band at a charge of 0, so that state is left out.", "The defect's own relaxation in HSE06 gained 0.01 eV at −1.", "These further numbers aren't settled. A state at a charge of 0 isn't counted, since some of the charge is in a band. If it is counted, then by HSE06's own states, at 0 and −1, (0/−1) lies 0.13 eV above the valence-band top. The energy of so spread a hole depends on the cell. At its one k-point, the perfect crystal's highest filled level lies 0.38 eV below the valence-band top, and the hole gains up to 0.18 eV by exchange with itself.", "A shallow level's depth isn't the hybrid's own, since the model takes the mass and permittivity that the study in r²SCAN used."], "on DD-RSH-CAM": ["Our DFT code then relaxed the perfect cell and two of the defect's structures in DD-RSH-CAM, on the same lattice. The perfect cell's atoms hardly moved. The valence-band top is the perfect cell's highest level, moved by DD-RSH-CAM's step from its k-point to the true top, and the gap of 1.8 eV is DD-RSH-CAM's by our DFT code. DD-RSH-CAM's share of exact exchange falls from 100% at short range to 11% at long range, which is the inverse of the crystal's electronic permittivity, and is half way between at 0.3 Å.", "At each structure's end our DFT code searched for a lower electronic state, with the net spin free. The atoms were held in that search, so it can miss a state that is lower only once they have moved. For the states that count it found none more than 0.03 eV lower.", "With r²SCAN, VASP also relaxed the states that are stable or nearly so in a larger supercell, of 128 atoms whose images lie 13.5 Å apart, and corrected them likewise. That changed their energies by −0.19 eV at −1. In that cell they and the perfect crystal were last relaxed with four k-points in place of one, which by itself changed their energies by up to 0.01 eV. DD-RSH-CAM wasn't run in that cell, and its energies at those charges are given the same changes. Any other charge takes the change of the nearest one that was repeated.", "As the Fermi level rises through the gap, the defect's charge goes from 0 to −1. (0/−1) is shallow: no deeper state of its hole was found, and a hydrogen-like model with a calculated band mass of 0.47 free-electron masses binds it by roughly 0.073 eV. No positive state was found to be stable in the gap.", "Counting from the valence-band top, the study from r²SCAN's energies, in HSE06's gap of 1.8 eV, has (0/−1) shallow, about 0.073 eV from the valence-band top by a hydrogen-like model.", "In DD-RSH-CAM some of the charge is in a band at a charge of 0, so that state is left out.", "The defect's own relaxation in DD-RSH-CAM gained 0.00 eV at −1.", "These further numbers aren't settled. A state at a charge of 0 isn't counted, since some of the charge is in a band. If it is counted, then by DD-RSH-CAM's own states, at 0 and −1, (0/−1) lies 0.21 eV above the valence-band top. The energy of so spread a hole depends on the cell. At its one k-point, the perfect crystal's highest filled level lies 0.37 eV below the valence-band top, and the hole gains up to 0.22 eV by exchange with itself.", "A shallow level's depth isn't the hybrid's own, since the model takes the mass and permittivity that the study in r²SCAN used."]}, "run_times": ["HSE06 single point, with a search for lower states, in our DFT code (54 atoms): 194 s on 8 vCPUs (Intel Xeon).", "HSE06 relaxation, with a search for lower states, in our DFT code, 3 runs (54 atoms): 77 to 236 s each on 8 vCPUs (AMD EPYC, Intel Xeon).", "HSE06 band edges of the host in our DFT code (2 atoms): 6 s on 16 vCPUs (AMD EPYC).", "DD-RSH-CAM single point, with a search for lower states, in our DFT code (54 atoms): 145 s on 8 vCPUs (AMD EPYC).", "DD-RSH-CAM relaxation, with a search for lower states, in our DFT code, 3 runs (54 atoms): 79 to 332 s each on 8 vCPUs (AMD EPYC, Intel Xeon).", "DD-RSH-CAM band edges of the host in our DFT code (2 atoms): 10 s on 16 vCPUs (AMD EPYC).", "HSE06 single point of a reference in our DFT code, 2 runs (2 to 4 atoms): 16 to 54 s each on 8 vCPUs (AMD EPYC).", "r²SCAN single point, with a search for lower states, in our DFT code, 2 runs (54 atoms): 44 to 59 s each on 8 vCPUs (Intel Xeon).", "r²SCAN single point of a reference in our DFT code, 2 runs (2 to 4 atoms): 4 to 5 s each on 8 vCPUs (AMD EPYC)."]}